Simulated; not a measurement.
{"formula": "La3Cu3Bi4", "space_group": "I-43d", "property": "effective masses", "method": {"name": "r²SCAN+rVV10 without spin–orbit coupling or phonons, as the bare bands' conductivity masses, averaged over each edge's carriers at 300 K", "program": "The DFT code and BoltzTraP2 26.3.1"}, "notes": ["The distance to the next band is the least at one k-point, among the states within 0.1 eV of the edge.", "Spin–orbit coupling on its heavy atoms can change the masses markedly.", "Spin–orbit coupling splits a degenerate valence top, and in our tests on nine cubic crystals made the holes' density-of-states mass 1.8 times lighter.", "Coordinates of k are in the reciprocal axes of the conventional cell.", "The remaining notes are on the crystal's structure and ground state.", "The ground state's band edges weren't searched for again with spin–orbit coupling, so its gap with that may be too wide. The ground state's two gaps alone don't show whether spin–orbit coupling has inverted the bands.", "With spin–orbit coupling a gap in r²SCAN+rVV10 is usually too narrow, unless the bands are inverted, so it needn't be nearer the real one than the gap without."], "caution": "Some of these results are doubtful; see the notes after them.", "values": {"electron_mass_mₑ": 0.3, "electron_density_of_states_mass_mₑ": 0.45, "effective_density_of_conduction_states_at_300_K_per_cm3": 7.5e+18, "conduction_bottom_at": "Γ", "distance_to_the_next_conduction_band_eV": 0.0, "hole_mass_mₑ": 0.97, "hole_density_of_states_mass_mₑ": 3.9, "effective_density_of_valence_states_at_300_K_per_cm3": 2e+20, "valence_top_at": "near k = (0.22, 0, 0)", "distance_to_the_next_valence_band_eV": 0.0}, "structure": {"cell": {"a": 10.024}, "sites": [["La", "12a", 0.375, 0, 0.25], ["Cu", "12b", 0.875, 0, 0.25], ["Bi", "16c", 0.0805, 0.0805, 0.0805]], "relaxed_in": "r²SCAN+rVV10", "starting_structure": "a calculated one from the Materials Project"}, "ground_state": {"method": "r²SCAN+rVV10", "program": "dft", "energy_above_hull_meV_per_atom": 8, "magnetic_order": "none"}, "notes_on_the_results": {"notes": ["Two bands meet at the conduction bottom.", "Two bands meet at the valence top.", "Spin–orbit coupling may invert these bands, which would make these masses false.", "The remaining notes are on the crystal's structure and ground state.", "In r²SCAN+rVV10, a gap as narrow as this crystal's is often half the real one, or less."], "on_the_method": {"known_error": "Spin–orbit coupling takes much of this crystal's gap, so these masses can be far off, which our tests don't cover."}}, "run_times": {"this_property": ["r²SCAN+rVV10 single point with band energies, 7 runs (20 atoms, 4×4×4 k-mesh): from 19 s (bands at 10 k-points) to 2.6 min (bands at 320 k-points) on 16 vCPUs (AMD EPYC), summing to 10 min.", "r²SCAN+rVV10 single point with band energies (20 atoms, 4×4×4 k-mesh, bands at 1 k-point): 29 s on 4 vCPUs (AMD EPYC).", "BoltzTraP2, band interpolation and Boltzmann transport (20 atoms, 6 bands, 340 irreducible k-points): 5 s on 4 vCPUs (AMD EPYC).", "Together these used 2.7 vCPU-hours."]}}